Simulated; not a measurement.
{"formula": "Ra2CaRuO6", "space_group": "Fm-3m", "property": "optical response and colour of a metal", "method": {"name": "r²SCAN", "program": "dft", "known_error": "In our tests on 21 metals, its reflectance near 633 nm missed the measured one by 4 percentage points in the median, but by 19 to 28 in copper, TiN and AuAl₂, and in an earlier test by 38 in VN."}, "notes": ["The spectrum is that of independent particles, without local fields or spin–orbit coupling. The free electrons' damping isn't calculated, but taken as 0.1 eV. The transitions between bands are smeared by 0.1 eV, and their lifetimes, which would smooth peaks and dips, are left out.", "A reflectance is a flat surface's at normal incidence, and the colour is that of its mirror reflection in daylight. They and ε are means over polarisations. The film is free-standing and has that mean ε, and the sunlight is AM1.5G. The sphere is far smaller than the wavelength, and a value for a range is a mean over photon energy. The dip is the lowest clear local minimum from 390 to 750 nm, and its place is only rough.", "These are the figures of the magnetic order that is given, and can change much with that order. The plasma energy and colour can be far off if the moments are false. Its magnetic order, with its orbitals, has less symmetry than the structure, and so adds to any difference between polarisations. Domains, or warmth, would average that part out.", "The lowest plasmon is taken as the first energy at which ε₁ rises through zero with an ε₂ under 2, or under 5 if that zero is sharp. The strongest peak of energy loss can lie far higher.", "The remaining notes are on the crystal's structure and ground state.", "Nearly all the compounds of Ra from which the hull is built are copies of like elements' compounds, so a missing competing phase is likelier than usual.", "Without a U, r²SCAN can turn an insulating oxide or halide with moments into a metal.", "The magnetic orders were compared without spin–orbit coupling, which is strong on Ru, and can change which is lowest.", "r²SCAN can give a metal moments that are too large, or that the real one lacks, and can choose the wrong order."], "caution": "The crystal's structure or ground state is in some doubt; see the notes after the results.", "structure": {"cell": {"a": 8.439}, "sites": [["Ra", "8c", 0.25, 0.25, 0.25], ["Ca", "4a", 0, 0, 0], ["Ru", "4b", 0.5, 0.5, 0.5], ["O", "24e", 0.2721, 0, 0]], "relaxed_in": "r²SCAN", "starting_structure": "a guess, made by putting other elements into another crystal's structure, with its cell estimated from like compounds, by learned potentials and a fit to DFT's volumes"}, "values": {"unscreened_plasma_energy_of_free_electrons_eV": 0.76, "polarisation_of_plasmon_and_onset": "in the direction in which the crystal conducts best", "lowest_plasmon_eV": 0.71, "interband_onset_eV": null, "width_of_clear_window_above_plasmon_eV": 0.33, "reflectance_percent": {"450 nm": 25, "550 nm": 26, "633 nm": 24, "650 nm": 23}, "permittivity_at_633_nm": {"ε1": 6.8, "ε2": 3.6}, "dip_in_reflectance": {"wavelength_nm": 480, "reflectance_percent": 21}, "interband_ε2": {"0.5 eV": 0.76, "0.75 eV": 0.11, "1 eV": 1.6, "1.25 eV": 6.4, "1.5 eV": 2.7, "2 eV": 3.9, "3 eV": 5.9, "5 eV": 0.13}, "colour_CIELAB": {"L*": 57, "a*": -2, "b*": 0, "C*": 2}, "sunlight_absorbed_by_an_opaque_piece_percent": 76, "daylight_through_a_10_nm_film_percent": 61, "width_of_hyperbolic_range_eV": null, "absorption_of_a_small_sphere_in_water_um2_per_um3": {"400 to 700 nm": 15, "700 to 1350 nm": 4.8}, "mean_interband_ε2_from_800_to_2500_nm": 2.3}, "ground_state": {"method": "r²SCAN", "program": "dft", "energy_above_hull_meV_per_atom": 0, "magnetic_order": "antiferromagnetic"}, "notes_on_the_results": {"notes": ["The free electrons' plasma energy is 0.76 eV (0.9 at 36° from b, 0.9 at 40° from c and 0.2 at 55° from a). The plasmon is given for light polarised in the direction in which the crystal conducts best. With the transitions between bands, the lowest plasmon lies at 0.71 eV, where that polarisation's ε₁ rises through zero and ε₂, with the free electrons' part, is 0.27.", "Up to 8 eV, the mean ε₂ of the transitions between bands has 6 peaks, of which the lowest in energy and the most prominent are 6.5 at 1.2 eV, 6.3 at 2.9 eV, 5.0 at 6.1 eV and 8.1 at 7.8 eV. For light polarised in the direction in which the crystal conducts best, the ε₂ of the transitions between bands is already over 1 at 0.3 eV, the lowest energy that is looked at, so no onset is given. But it falls under 1 higher up. Counting only energies below 5 eV, it stays there longest from 4.13 eV, and that stretch ends at 5.32 eV. It stays under 1 from the plasmon up to 1.04 eV, which is a clear window of 0.33 eV.", "At 633 nm, depending on the polarisation, the reflectance runs from 21 to 25%, a contrast of 3 points by the unrounded values.", "Between 0.5 and 5 eV, a small sphere of it in water absorbs with its most prominent peak at 0.60 eV, where its cross-section for each volume is 70 μm² per μm³ and ε is −3.7 + 0.59i for the polarisation that absorbs most. The sphere's plasmon needs ε₁ near −3.5 and a small ε₂.", "From 0.3 eV, the lowest energy that is looked at, to 0.69 eV the crystal is hyperbolic: ε₁ is negative for one polarisation and positive for another, and in both larger in size than ε₂. The loss matters least at 0.56 eV, where ε is −5.7 + 0.88i at 43° from a and 8.8 + 0.02i at 55° from a. Its upper end is set by the negative ε₁, and just beyond it ε is −0.18 + 0.28i at 38° from a.", "The order of its spins splits polarisations that the structure makes alike, so its contrast between polarisations and any hyperbolic range may owe something to that order, and aren't given as values.", "The remaining notes are on the crystal's structure and ground state.", "The Ru ions lie on a symmetry axis and, by a rough count from the net moment, may have their d level partly filled. Uniform strains that split it led to no clearly lower state, but no run started from a Jahn–Teller distortion that alternates from ion to ion. So r²SCAN could have missed a gap that needs such a distortion, or an order of the orbitals or charges.", "In its magnetic order, a distortion strains the crystal by up to 0.2%, which is averaged out in the structure that is given."]}, "run_times": {"this_property": ["r²SCAN single point with independent-particle optics (20 atoms, 432 k-points, 132 empty bands, k·p interpolation between the k-points, spin-polarised): 1.9 h on 16 vCPUs (AMD EPYC)."]}}